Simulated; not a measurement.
{"formula": "MnIn2F8", "space_group": "C2/m", "property": "magnetic ordering temperature, exchange couplings and magnons", "method": {"name": "r²SCAN+U (U = 1.7 eV on Mn) fit to collinear orders' energies, with a classical Monte Carlo", "program": "The DFT code and UppASD 6.0.2", "known_error": "On oxides and fluorides with a U it was mostly too low, and came within a quarter of the measured ordering temperature for 7 of 9 in our first test but only 1 of 11 in a second, where it gave 0.1 to 2 times the measured one, and it was far too high for a ferromagnetic iodide."}, "notes": ["These values belong to the calculated collinear order, which may well not be the real one, and another order would have others.", "The couplings are from the energies of collinear orders, with the relaxed crystal held. 10 runs were made, in cells of up to 22 atoms. The k-meshes have 32 to 36 points.", "They are fitted to E = −Σ J e·e over pairs of unit vectors, so a positive J favours parallel spins. There are 5 couplings, out to 8.4 Å, which take in those of longer bonds. The fit has no separate term for one bond within that reach, at 8.28 Å, so its coupling is either missing or taken in by others. They have as many terms as there are energies, so nothing tests the fit.", "The model leaves out anisotropy, which can hold a collinear order against a small gain.", "The Curie–Weiss temperature is much rougher than an ordering temperature, and can have the wrong sign where couplings compete.", "A coupling's neighbours are the number of such pairs that an atom of its first site has, on average.", "With the same couplings, quantum spins S would have mean-field and Curie–Weiss temperatures (S + 1)/S times as large as these classical ones.", "With a U the couplings and magnons may still be too strong. Classical spins order too low, which can hide that in the temperature.", "The remaining notes are on the crystal's structure and ground state.", "In our tests on five chlorides and bromides, the gap in r²SCAN with a U was up to 1.5 eV too narrow. We have tested no fluoride, whose gap may be several eV too narrow.", "r²SCAN+U can choose the wrong magnetic order, or give one to a crystal that really has none."], "caution": "Some of these results are doubtful; see the notes after them.", "values": {"neel_temperature_K": null, "mean_field_temperature_K": null, "curie_weiss_temperature_K": -11, "model_keeps_the_order": false, "magnon_bandwidth_meV": null, "mean_spins_with_what_they_induce_μB": {"Mn": 5.0}, "chief_couplings": [{"pair": "Mn–Mn", "distance_Å": 5.15, "neighbours": 2, "spins": "opposed", "J_meV": -0.26}, {"pair": "Mn–Mn", "distance_Å": 5.55, "neighbours": 4, "spins": "opposed", "J_meV": -0.45}, {"pair": "Mn–Mn", "distance_Å": 6.68, "neighbours": 2, "spins": "parallel", "J_meV": -0.01}, {"pair": "Mn–Mn", "distance_Å": 6.8, "neighbours": 4, "spins": "parallel", "J_meV": -0.12}, {"pair": "Mn–Mn", "distance_Å": 8.43, "neighbours": 4, "spins": "opposed", "J_meV": 0.0}]}, "structure": {"cell": {"a": 8.867, "b": 6.678, "c": 5.153, "beta": 104.16}, "sites": [["Mn", "2a", 0, 0, 0], ["In", "4i", 0.3201, 0, 0.5631], ["F", "4i", 0.1661, 0, 0.7964], ["F", "4i", 0.4361, 0, 0.252], ["F", "8j", 0.1455, 0.1939, 0.2988]], "relaxed_in": "r²SCAN+U (U = 1.7 eV on Mn)", "starting_structure": "a calculated one from the Alexandria database"}, "ground_state": {"method": "r²SCAN+U", "program": "dft", "energy_above_hull_meV_per_atom": 21, "magnetic_order": "antiferromagnetic"}, "notes_on_the_results": {"notes": ["All of one atom's couplings add up to: Mn +1.81 meV. In such a sum each counts as positive where it favours this order. In the model, parallel spins lie 2.3 meV per spin above this order, with the structure held.", "Cooled in UppASD, the model ends in a spiral or canted state, 0.02 meV per spin below this order. That gain is 2.3% of the cooled state's energy. In that state the Mn–Mn pairs at 5.15 Å that are opposed in this order have a mean cosine of −0.39, and the Mn–Mn pairs at 6.80 Å that are parallel in this order have a mean cosine of +0.12.", "In a classical Monte Carlo (UppASD) the cooled state orders at 3.8 K, against 7.2 K in mean field. Since that state isn't the collinear order that was calculated, neither of its temperatures is given as a value."]}, "run_times": {"this_property": ["r²SCAN+U single point, 6 runs (22 atoms, 36 k-points, spin-polarised): 19 to 31 s each on 4 vCPUs (AMD EPYC), summing to 2.3 min.", "r²SCAN+U single point, 4 runs (22 atoms, spin-polarised): from 9 s to 13 s (both of those: 36 k-points) on 16 vCPUs (AMD EPYC), summing to 43 s.", "UppASD, classical Heisenberg Monte Carlo temperature scan with the model's ground state (2 spins and 16 couplings per cell, supercells of some thousands of spins): 42 s on 16 vCPUs (AMD EPYC).", "Together these used 32 vCPU-minutes."]}}